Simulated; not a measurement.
{"formula": "EuMo6Se8", "space_group": "R-3", "property": "Bader charges", "method": {"name": "r²SCAN, with Bader's analysis of the density", "program": "our DFT code", "known_error": "In our tests on over 100 crystals, our DFT code's and VASP's mean charges of an element differed by 0.01 e in the median, and by about 0.3 e at most, in perchlorates, where our DFT code's match a calculation with all the electrons."}, "notes": ["Sites are numbered by element in the order of the structure's list, and are given only where an element's atoms differ by 0.05 e or more.", "A Bader charge is not an oxidation state: in a salt it's usually smaller, and in an alloy it also counts how the atoms share the space.", "Our own script averages the atoms' charges, and gives any maximum of the density on a bond between two like atoms of a non-metal or metalloid to those atoms.", "Electrons between the atoms, as in an electride, count as an atom's unless the density has a maximum there.", "The remaining notes are on the crystal's structure and ground state.", "r²SCAN can make the volume of a compound of divalent Eu 5% too small.", "r²SCAN can choose the wrong magnetic order in a metal."], "caution": "The crystal's structure or ground state is in some doubt; see the notes after the results.", "values": {"mean_charges_e": {"Eu": 1.59, "Mo": 0.84, "Se": -0.83}, "charges_of_unlike_sites_e": {"Se1": -0.76, "Se2": -0.85}, "mean_basin_volumes_Å3": {"Eu": 20.5, "Mo": 14.2, "Se": 26.9}}, "structure": {"cell": {"a": 9.598, "c": 12.063}, "sites": [["Eu", "3a", 0, 0, 0], ["Mo", "18f", 0.0146, 0.1666, 0.4083], ["Se", "6c", 0, 0, 0.243], ["Se", "18f", 0.0021, 0.3718, 0.2506]], "relaxed_in": "r²SCAN", "starting_structure": "a calculated one from the Materials Project"}, "ground_state": {"method": "r²SCAN", "program": "our DFT code", "energy_above_hull_meV_per_atom": 0, "magnetic_order": "antiferromagnetic", "kind_of_order_is_decided_in_this_method": false}, "notes_on_the_results": {"notes": ["The remaining notes are on the crystal's structure and ground state.", "The magnetic order is undecided, since the lowest states are too close to rank with confidence.", "A distortion to a lower symmetry strains the crystal by up to 0.7% and shifts atoms by up to 0.03 Å, which is averaged out in the structure that is given.", "The ground state's Fermi level lies about 0.3 eV below a gap of about 1.1 eV, with 4 holes between them for every 30 atoms. r²SCAN puts europium's filled 4f states too high, which often closes a gap. In that functional the crystal's electrons nearly fill whole bands, so the real one may well be a semiconductor."]}, "run_times": {"this_property": ["Our DFT code, r²SCAN single point with Bader charges (30 atoms, 144 k-points, spin-polarised): 4.8 min on 16 vCPUs (AMD EPYC)."]}}